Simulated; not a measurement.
{"formula": "Sc2Fe5SnB2", "space_group": "P4/mbm", "property": "magnetic ground state among collinear orders", "method": {"name": "r²SCAN", "program": "dft", "known_error": "On metals of V to Ni other than oxides and halides in our tests, it told rightly whether a magnet has a net moment or is an antiferromagnet in 82 of 96, made strong magnets' net moments 14% too large on average, and gave moments to 13 of 22 that have no magnetic order. Its competing phases and elements may have used any of our builds. Put on one zero, their energies agreed within 0.13 meV per atom in nine of ten, but about one magnetic run in fifty ended in another state."}, "notes": ["The moments are spins alone, and a site's is that within a sphere whose radius is about 0.4 of its atom's shortest bond.", "A label such as Fe1 counts that element's sites, in the structure's order.", "The values with spin–orbit coupling rest on a further run, with no atom moved and the spins started along c. All the others leave it out.", "r²SCAN puts the magnetic metals Cr, Fe and Co too low in energy beside many of their compounds, so one that has been made can seem unstable, most of all where that element is among its competing phases.", "Plain r²SCAN's moments in the antiferromagnetic metals that we tested were about right where the measured ones are large, but 1 to 2 μB too high where those are about 2 μB or less. Plain r²SCAN also gives moments, small or large, to many metals that have no magnetic order."], "caution": "Some of these results are doubtful; see the notes after them.", "structure": {"cell": {"a": 8.899, "c": 3.252}, "sites": [["Sc", "4g", 0.1784, 0.6784, 0], ["Fe", "2c", 0, 0.5, 0.5], ["Fe", "8j", 0.0713, 0.2356, 0.5], ["Sn", "2a", 0, 0, 0], ["B", "4g", 0.3851, 0.8851, 0]], "relaxed_in": "r²SCAN", "starting_structure": "a calculated one from the Alexandria database"}, "values": {"magnetic_order": "antiferromagnetic", "kind_of_order_is_decided_in_this_method": false, "net_moment_μB_per_formula_unit": 0.0, "site_moments_μB": {"Fe1": [2.25, -2.25], "Fe2": [2.27, -2.27]}, "with_spin_orbit": {"sizes_of_spin_moments_μB": {"Fe": 2.26}}, "without_it_on_the_same_k_points": {"sizes_of_spin_moments_μB": {"Fe": 2.26}}, "list_of_orders": [{"order": "parallel spins", "energy_meV_per_magnetic_atom": 0}, {"order": "the ground state's order (spins opposed in none of the Fe1–Fe2 pairs at 2.40 Å, none of the Fe2–Fe2 pairs at 3.03 Å, all of the Fe1–Fe1 pairs at 3.27 Å and all of the Fe2–Fe2 pairs at 3.27 Å)", "energy_meV_per_magnetic_atom": 7.4}, {"order": "spins opposed in none of the Fe1–Fe2 pairs at 2.40 Å, all of the Fe2–Fe2 pairs at 3.03 Å, none of the Fe1–Fe1 pairs at 3.27 Å and none of the Fe2–Fe2 pairs at 3.27 Å", "energy_meV_per_magnetic_atom": 54}, {"order": "spins opposed in all of the Fe1–Fe2 pairs at 2.40 Å, all of the Fe2–Fe2 pairs at 3.03 Å, none of the Fe1–Fe1 pairs at 3.27 Å and none of the Fe2–Fe2 pairs at 3.27 Å", "energy_meV_per_magnetic_atom": 141}]}, "ground_state": {"method": "r²SCAN", "program": "dft", "energy_above_hull_meV_per_atom": 226}, "notes_on_the_results": {"notes": ["By their coarse meshes of k-points, the list's energies can be several meV off.", "The magnetic order is undecided, since the lowest states are too close to rank with confidence. One of them has a net moment of 7.7 μB per formula unit, and the values are for another. Spins are parallel out to 3.10 Å, and opposed in all of the Fe1–Fe1 pairs at 3.25 Å and in all of the Fe2–Fe2 pairs at 3.25 Å. The spins form alternating (001) layers, 3.3 Å apart.", "This is the lowest state found from 18 collinear starts. The list's distances and energies, per Fe, are from rougher runs with fewer k-points, on the structure relaxed from parallel spins. With the two compared states relaxed and with the full k-points, this state lies 1.4 meV per Fe below parallel spins. The list leaves out further states, from +91 up."]}}